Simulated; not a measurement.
{"formula": "RbAg2IrCl8", "space_group": "P-1", "property": "plasma frequency and Fermi velocity", "method": {"name": "r²SCAN+rVV10", "program": "The DFT code and BoltzTraP2 26.3.1", "known_error": "In our tests on 28 metals, its plasma frequencies missed the measured ones by 13% in the median and were mostly too high, most of all in the magnets Fe and FeSn, at 1.7 and 2.6 times the measured."}, "notes": ["BoltzTraP2 interpolated the bands from 1058 irreducible k-points. The sums over the Fermi surface are at 300 K, without spin–orbit coupling. The plasma frequency is Drude's, unscreened. All electrons are taken to have one mean free path λ, which isn't calculated. Correlations that make electrons heavier are left out.", "These are the figures of the magnetic order that is given, and can change much with that order.", "The remaining notes are on the crystal's structure and ground state.", "Without a U, r²SCAN+rVV10 can turn an insulating oxide or halide with moments into a metal.", "The magnetic orders were compared without spin–orbit coupling, which is strong on Ir, and can change which is lowest.", "r²SCAN+rVV10 can give a metal moments that are too large, or that the real one lacks, and can choose the wrong order."], "caution": "The crystal's structure or ground state is in some doubt; see the notes after the results.", "structure": {"cell": {"a": 6.268, "b": 6.226, "c": 7.847, "alpha": 77.23, "beta": 84.95, "gamma": 86.08}, "sites": [["Rb", "1a", 0, 0, 0], ["Ag", "2i", 0.466, 0.5316, 0.2258], ["Ir", "1g", 0, 0.5, 0.5], ["Cl", "2i", 0.0544, 0.5464, 0.7801], ["Cl", "2i", 0.1928, 0.8099, 0.3769], ["Cl", "2i", 0.317, 0.2851, 0.5081], ["Cl", "2i", 0.4869, 0.2168, 0.0652]], "relaxed_in": "r²SCAN+rVV10", "starting_structure": "a calculated one from the Alexandria database"}, "values": {"plasma_frequency_eV": 1.13, "rms_fermi_velocity_1e5_m_per_s": 1.73, "resistivity_times_mean_free_path_1e-16_ohm_m2": 69.8, "lowest_plasma_frequency_eV": 0.62, "highest_plasma_frequency_eV": 1.5, "resistivity_times_mean_free_path_along_best_axis_1e-16_ohm_m2": 40.2, "resistivity_times_mean_free_path_along_worst_axis_1e-16_ohm_m2": 213, "spin_polarisation_of_current_percent": -97}, "ground_state": {"method": "r²SCAN+rVV10", "program": "dft", "energy_above_hull_meV_per_atom": 45, "magnetic_order": "ferromagnetic"}, "notes_on_the_results": {"notes": ["The plasma frequency is 1.50 eV at 16° from [1−1−1], 1.10 at 18° from [110] and 0.62 at 8° from [01−1], with a root mean square of 1.13.", "The resistivity times λ is 40.2 × 10⁻¹⁶ Ω m² at 20° from [1−1−1], 74.3 at 15° from [111] and 213 at 8° from [01−1], with a harmonic mean of 69.8.", "The mean plasma frequency is 0.15 eV for the majority spin and 1.12 eV for the minority spin, which add in squares. In these sums the two spins have 0.03 and 0.38 states per eV and atom, with root-mean-square velocities of 0.85 and 1.77 × 10⁵ m/s. With one relaxation time, the current's spin polarisation is 97%, in favour of the minority spin.", "The remaining notes are on the crystal's structure and ground state.", "The crystal's relaxation moved far from the starting structure.", "Spin–orbit coupling takes the ground state's density of states at the Fermi level from 0.44 to 0.63 per eV per atom. So large a change may come from a sharp peak, and is then unreliable.", "Spin–orbit coupling takes the ground state's largest spin moment from 0.42 to 0.26 μB."]}, "run_times": {"this_property": ["r²SCAN+rVV10 single point with band energies, 6 runs (12 atoms, 336 k-points, spin-polarised): from 55 s (bands at 146 k-points) to 1.8 min (bands at 529 k-points) on 16 vCPUs (Intel Xeon), summing to 8.0 min.", "BoltzTraP2, band interpolation and Boltzmann transport, 3 runs (12 atoms): from 3 s (8 bands, 146 irreducible k-points) to 6 s (9 bands, 1,058 irreducible k-points) on 4 vCPUs (AMD EPYC), summing to 12 s.", "Together these used 2.2 vCPU-hours."]}}